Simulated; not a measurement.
{"formula": "MnCr2GeS6", "space_group": "R3", "property": "relaxed structure and formation energy", "method": {"name": "r²SCAN", "program": "dft", "known_error": "On compounds other than oxides and halides in our tests, it missed measured formation enthalpies by 0.06 eV per atom and volumes by 1.6% on average. Its competing phases and elements may have used any of our builds. Put on one zero, their energies agreed within 0.13 meV per atom in nine of ten, but about one magnetic run in fifty ended in another state."}, "notes": ["A learned potential took the relaxation's first steps, and DFT finished it. No distortion of lower symmetry was looked for, except any that an order of spins or orbitals brings, so the crystal may be unstable against one.", "The hull is built from a list of measured and predicted phases of these elements, in the same method. Most of those were relaxed by a learned potential and then loosely by DFT, which in a few left the potential's cell as it was.", "In our tests the cohesive energies of 22 transition metals missed by 0.4 eV per atom on average, and a compound carries its elements' errors in proportion.", "A label such as Cr1 counts that element's sites, in the structure's order.", "Our list of phases has no other structure of this formula, so none was compared.", "r²SCAN can choose the wrong magnetic order, or give one to a crystal that really has none."], "caution": "Some of these results are doubtful; see the notes after them.", "structure": {"cell": {"a": 6.093, "c": 16.547}, "sites": [["Mn", "3a", 0, 0, 0], ["Cr", "3a", 0, 0, 0.197], ["Cr", "3a", 0, 0, 0.6993], ["Ge", "3a", 0, 0, 0.5057], ["S", "9b", 0.0404, 0.6852, 0.269], ["S", "9b", 0.0236, 0.3559, 0.7712]], "relaxed_in": "r²SCAN", "before_relaxation": {"source": "a calculated one from the Alexandria database", "space_group": "R3", "cell": {"a": 6.128, "c": 16.382}, "sites": [["Mn", "3a", 0, 0, 0], ["Cr", "3a", 0, 0, 0.195], ["Cr", "3a", 0, 0, 0.6917], ["Ge", "3a", 0, 0, 0.4943], ["S", "9b", 0.0215, 0.6704, 0.265], ["S", "9b", 0.0444, 0.3582, 0.7623]]}}, "values": {"formation_energy_eV_per_atom": -0.778, "energy_above_hull_meV_per_atom": 118, "cohesive_energy_eV_per_atom": 3.96, "band_gap_eV": 0.46, "gap_is_direct": false, "least_direct_gap_eV": 0.77, "density_g_per_cm3": 3.97, "volume_Å3_per_atom": 17.73, "magnetic_order": "ferrimagnetic", "kind_of_order_is_decided_in_this_method": true, "net_moment_μB_per_formula_unit": 1.0, "dimensions_of_bonding": 3, "is_polar": true, "nearest_neighbours_Å": {"Cr–S": 2.37, "Ge–S": 2.39, "Mn–S": 2.46}, "neighbours": {"Mn": "6 S (3 at 2.46 and 3 at 2.56 Å) [MnS₆ octahedron, angles 79 to 103°]", "Cr1": "6 S (3 at 2.37 and 3 at 2.43 Å) [CrS₆ octahedron, angles 85 to 97°]", "Cr2": "6 S (3 at 2.41 and 3 at 2.44 Å) [CrS₆ octahedron, angles 82 to 98°]", "Ge": "6 S (3 at 2.39 and 3 at 2.44 Å) [GeS₆ octahedron, angles 82 to 100°]", "S1": "2 Cr at 2.37 and 2.44 Å, 1 Ge at 2.44 Å and 1 Mn at 2.46 Å", "S2": "1 Ge at 2.39 Å, 2 Cr at 2.41 and 2.43 Å and 1 Mn at 2.56 Å"}, "shortest_distances_of_other_pairs_Å": {"Cr–Ge": 3.2, "Mn–Cr": 3.26}, "lowest_mixture_of_other_formulas": [{"formula": "MnCr2S4", "space_group": "Fd-3m", "share_of_atoms": 0.7, "formation_energy_eV_per_atom": -1.108, "structure_is_from": "the Materials Project"}, {"formula": "GeS2", "space_group": "P2_1/c", "share_of_atoms": 0.3, "formation_energy_eV_per_atom": -0.402, "structure_is_from": "the Materials Project"}], "energy_above_that_mixture_meV_per_atom": 118}, "notes_on_the_results": {"notes": ["Through its 6 S, Mn shares a face with 1 Cr, edges with 3 Cr, and corners with 3 Cr and 6 Ge. Through its 6 S, Cr1 shares a face with 1 Mn, edges with 3 Ge, and corners with 3 Mn and 6 Cr (Cr–S–Cr 133 to 138°). Through its 6 S, Cr2 shares a face with 1 Ge, edges with 3 Mn, and corners with 6 Cr (Cr–S–Cr 133 to 138°) and 3 Ge. Through its 6 S, Ge shares a face with 1 Cr, edges with 3 Cr, and corners with 6 Mn and 3 Cr.", "The formation energy is relative to antiferromagnetic δ-Mn (lower in r²SCAN than its usual form), antiferromagnetic bcc Cr, diamond Ge and orthorhombic S₈.", "The band gap runs from the top of the valence bands at a point near k = (0, 0, 0.2) in the minority spin to the bottom of the conduction bands at the zone-boundary point k = (0, 0.5, 1) in the other. The least direct gap within one spin lies at the zone-boundary point k = (0.5, 0, 0.5). Here k is in the reciprocal axes of the conventional cell.", "Without a U, the gap in r²SCAN of a compound with moments on an open d shell can be several times too narrow."]}, "run_times": {"relaxation_and_ground_state": ["The learned potential PET-OMat, first guess at the structure, which DFT may not use (10 atoms): 11 s on 4 vCPUs (AMD EPYC).", "r²SCAN single point, 11 runs (spin-polarised): from 10 s (10 atoms, 4×4×4 k-mesh, light settings) to 28 s (10 atoms, 6×6×6 k-mesh) on 4 vCPUs (AMD EPYC), summing to 3.0 min.", "r²SCAN single point, 8 runs (20 atoms, 32 k-points, spin-polarised, light settings): 7 to 10 s each on 16 vCPUs (AMD EPYC), summing to 71 s.", "r²SCAN relaxation, 2 runs (10 atoms, spin-polarised): 12 s (100 k-points, 5 steps) and 31 s (6×6×6 k-mesh, 11 steps) on 16 vCPUs (AMD EPYC).", "r²SCAN single point with band energies, 3 runs (10 atoms, 6×6×6 k-mesh, spin-polarised): from 12 s (bands at 51 k-points) to 20 s (bands at 145 k-points) on 16 vCPUs (AMD EPYC), summing to 46 s.", "Together these used 55 vCPU-minutes."]}}